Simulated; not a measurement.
{"formula": "C12H18Mn3N4O18", "space_group": "P-1", "property": "effective masses", "method": {"name": "r²SCAN+U+rVV10 without spin–orbit coupling or phonons, as the bare bands' conductivity masses, averaged over each edge's carriers at 300 K", "program": "The DFT code and BoltzTraP2 26.3.1"}, "notes": ["A carrier's mass is the harmonic mean over directions.", "The distance to the next band is the least at one k-point, among the states within 0.1 eV of the edge.", "A density-of-states mass is that of one band with both spins which would hold as many carriers.", "The moments are held in their order, which a real crystal may have lost at 300 K. Another order, even of nearly the same energy, can halve or double a heavy mass.", "Values are capped at 50 mₑ. A heavier mass is only rough, and the interpolation's noise can make it far too light.", "These masses can depend strongly on the U, and with the same U two codes differed by a quarter in one of our tests. Real carriers in such a crystal may hop as small polarons, which are left out.", "Coordinates of k are in the reciprocal axes of the conventional cell.", "The remaining notes are on the crystal's structure and ground state.", "In our tests on oxides of divalent Mn or Ni, the gap in r²SCAN with a U was mostly too narrow, by up to 1.8 eV.", "r²SCAN+U+rVV10 can choose the wrong magnetic order, or give one to a crystal that really has none."], "caution": "Some of these results are doubtful; see the notes after them.", "values": {"electron_mass_mₑ": 7.1, "electron_masses_by_direction_mₑ": {"at 17° from [1−1−1]": 4.0, "at 15° from [111]": 7.5, "at 14° from [01−1]": 28}, "electron_density_of_states_mass_mₑ": 5.6, "effective_density_of_conduction_states_at_300_K_per_cm3": 3.4e+20, "conduction_bottom_at": "zone-boundary point k = (0, 0.5, 0)", "distance_to_the_next_conduction_band_of_its_spin_eV": 0.14, "distance_to_the_conduction_bottom_of_the_other_spin_eV": 0.01, "hole_mass_mₑ": 7.6, "hole_masses_by_direction_mₑ": {"at 2° from a": 2.6, "at 14° from [111]": "over 50", "at 6° from [01−1]": "over 50"}, "hole_density_of_states_mass_mₑ": 5.8, "effective_density_of_valence_states_at_300_K_per_cm3": 3.5e+20, "valence_top_at": "zone-boundary point k = (0.5, 0, −0.5)", "distance_to_the_next_valence_band_of_its_spin_eV": 0.58, "distance_to_the_valence_top_of_the_other_spin_eV": 0.3}, "structure": {"cell": {"a": 7.04, "b": 9.218, "c": 9.324, "alpha": 111.84, "beta": 109.05, "gamma": 99.14}, "sites": [["N", "2i", 0.1083, 0.187, 0.267], ["N", "2i", 0.1066, 0.2727, 0.54], ["H", "2i", 0.2812, 0.6894, 0.276], ["H", "2i", 0.3191, 0.8472, 0.4427], ["H", "2i", 0.3182, 0.876, 0.9518], ["H", "2i", 0.3159, 0.5999, 0.4971], ["H", "2i", 0.3078, 0.9902, 0.6675], ["H", "2i", 0.4208, 0.0232, 0.1388], ["H", "2i", 0.4929, 0.2714, 0.9786], ["H", "2i", 0.5326, 1.057, 0.6779], ["H", "2i", 0.4614, 0.6267, 0.1141], ["Mn", "1a", 0, 0, 0], ["Mn", "2i", 0.0927, 0.2495, 0.7736], ["C", "2i", 0.0556, 0.1522, 0.3814], ["C", "2i", 0.1956, 0.3436, 0.306], ["C", "2i", 0.1972, 0.4283, 0.5776], ["C", "2i", 0.2214, 0.3727, 0.1629], ["C", "2i", 0.2462, 0.4723, 0.4637], ["C", "2i", 0.2362, 0.5567, 0.7526], ["O", "2i", 0.0505, 0.9937, 0.6638], ["O", "2i", 0.1228, 0.2509, 0.0153], ["O", "2i", 0.163, 0.5062, 0.8384], ["O", "2i", 0.2526, 0.7952, 0.3156], ["O", "2i", 0.3052, 0.979, 0.0257], ["O", "2i", 0.3385, 0.7027, 0.8001], ["O", "2i", 0.3328, 0.5107, 0.1978], ["O", "2i", 0.4264, 0.9559, 0.6493], ["O", "2i", 0.4339, 0.2807, 0.8734]], "relaxed_in": "r²SCAN+U+rVV10 (U = 1.7 eV on Mn)", "starting_structure": "a measured one from the Crystallography Open Database"}, "ground_state": {"method": "r²SCAN+U+rVV10", "program": "dft", "energy_above_hull_meV_per_atom": 115, "magnetic_order": "ferrimagnetic", "kind_of_order_is_decided_in_this_method": false}, "notes_on_the_results": {"notes": ["Holes, whose edge lies at the zone-boundary point k = (0.5, 0, −0.5): 2.65 mₑ at 2° from a, 67 at 14° from [111] and 740 at 6° from [01−1], with a harmonic mean of 7.63. Their density-of-states mass, that of one band with both spins which would hold as many carriers as all their valleys do, is 5.77 mₑ. At the edge's own wavevector, the next band of its spin lies 0.67 eV lower. Among the states within 0.1 eV of the edge, that vertical distance falls to about 0.58 eV. The other spin's edge lies about 0.30 eV lower.", "The gap of these bands, 1.43 eV, is well under HSE06's, 2.54, so their edges may be other states than the real ones, or have other shapes.", "The remaining notes are on the crystal's structure and ground state.", "Its volume ends 7% smaller and its cell's a ends 6% shorter than in the measured structure from which it began. The calculation leaves out thermal and zero-point expansion.", "The magnetic order is undecided, since the lowest states are too close to rank with confidence.", "The gap depends on the order: in r²SCAN+U+rVV10 and on the same k-points, another state, with opposed spins and no net moment, has a gap that is 0.09 eV wider."], "on_the_method": {"known_error": "We have no test on magnets or on bands as narrow as its electrons' and holes', whose masses depend strongly on the functional and the U, and whose real carriers often hop as small polarons."}}, "run_times": {"this_property": ["r²SCAN+U+rVV10 single point with band energies, 4 runs (55 atoms, 96 k-points, spin-polarised): from 2.0 min (bands at 62 k-points) to 2.9 min (bands at 320 k-points) on 16 vCPUs (AMD EPYC), summing to 10 min.", "BoltzTraP2, band interpolation and Boltzmann transport (55 atoms, 8 bands, 325 irreducible k-points): 4 s on 4 vCPUs (Intel Xeon).", "Together these used 2.8 vCPU-hours."]}}